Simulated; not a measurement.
{"formula": "AgCo2F6", "space_group": "P-1", "property": "band gap and magnetic moments under pressure", "method": {"name": "r²SCAN+U (U = 2.3 eV on Co), from cells of slightly less and more volume with the shape and atoms relaxed, at 0 K", "program": "dft", "known_error": "In our tests of r²SCAN on nine mostly stiff crystals without moments, the gap's dE/d ln V was on average 1.0 eV from the measured one and its dE/dP 7 meV per GPa, though a soft crystal's error per GPa can be many times that, and those tests say nothing of a magnet's slopes."}, "notes": ["The remaining notes are on the crystal's structure and ground state.", "r²SCAN+U can choose the wrong magnetic order, or give one to a crystal that really has none."], "caution": "The crystal's structure or ground state is in some doubt; see the notes after the results.", "values": {"gap_slope_with_pressure_meV_per_GPa": 16.1, "gap_slope_with_log_volume_eV": -1.12, "least_direct_gap_slope_with_log_volume_eV": -1.73, "log_moment_slope_with_log_volume": 0.04, "hydrostatic_bulk_modulus_GPa": 69.6}, "structure": {"cell": {"a": 4.713, "b": 5.225, "c": 5.282, "alpha": 117.65, "beta": 92.86, "gamma": 90.95}, "sites": [["Ag", "1a", 0, 0, 0], ["Co", "2i", 0.4985, 0.6647, 0.3298], ["F", "2i", 0.2708, 0.9916, 0.3416], ["F", "2i", 0.275, 0.3387, 0.9862], ["F", "2i", 0.2795, 0.6357, 0.6308]], "relaxed_in": "r²SCAN+U (U = 2.3 eV on Co)", "starting_structure": "a calculated one from the Alexandria database"}, "ground_state": {"method": "r²SCAN+U", "program": "dft", "energy_above_hull_meV_per_atom": 38, "band_gap_eV": 0.2, "magnetic_order": "antiferromagnetic"}, "notes_on_the_results": {"notes": ["With 1% less and more volume (steps of 0.01 in ln V), and the shape and atoms relaxed, in the same magnetic order, the pressure changes by +0.71 and −0.68 GPa, which is a bulk modulus of 69.6 GPa. Each 1% of volume changes a by 0.84%, b by 0.06% and c by 0.11%, and the angles too.", "The r²SCAN+U gap changes by +10 meV when squeezed and by −12 meV when stretched, so dE/d ln V is −1.12 eV and dE/dP is 16.1 meV per GPa.", "The least direct gap changes by +17 meV when squeezed and by −18 meV when stretched, so its dE/d ln V is −1.73 eV and its dE/dP is 24.9 meV per GPa.", "The integral of the spin density's size, which is 0.75 μB per atom, changes by −0.04% when squeezed and by +0.04% when stretched, so d ln m/d ln V is 0.04.", "The remaining notes are on the crystal's structure and ground state.", "The crystal's relaxation began in space group P-31m with 9 atoms in the primitive cell, and didn't keep that symmetry.", "The crystal has moments on Ag, which has no U, and in our tests on such compounds so narrow a gap in r²SCAN+U was typically a seventh of HSE06's."]}, "run_times": {"this_property": ["r²SCAN+U relaxation in a fixed cell, 11 runs (18 atoms, 168 k-points, spin-polarised): from 25 s (1 step) to 1.8 min (4 steps) on 16 vCPUs (AMD EPYC), summing to 9.5 min.", "r²SCAN+U single point with band energies, 3 runs (18 atoms, 168 k-points, bands at 308 k-points, spin-polarised): 44 to 59 s each on 16 vCPUs (AMD EPYC), summing to 2.5 min.", "Together these used 3.2 vCPU-hours."]}}